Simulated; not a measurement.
{"formula": "Ba2MgTeO6", "space_group": "Fm-3m", "property": "Seebeck coefficient against doping and temperature", "of": {"carriers": "electrons"}, "method": {"name": "Boltzmann equation at a constant relaxation time, on HSE06's bands with spin–orbit coupling, as our own script fitted them to its levels and r²SCAN's", "program": "The DFT code and BoltzTraP2 26.3.1"}, "notes": ["BoltzTraP2 interpolated the bands from 66 k-points that symmetry leaves distinct, and misses further points near the edges by about 1 meV.", "Each mass is that of one parabolic band with as many electrons and the same conductivity or Seebeck coefficient.", "While one sign of carrier conducts, the coefficient depends on how the relaxation time changes with energy, and not on its length. The second set of values has scattering in proportion to the density of states, which in doped crystals missed measurements by more, nearly always falling short, and sometimes had the wrong sign.", "The highest power factor is sought among the dopings of 10¹⁷ to 10²¹ per cm³ that give the coefficient the carriers' own sign, and leave the Fermi level within 0.5 eV of the gap.", "Doping only moves the Fermi level in the static crystal's bands, which is crude at 10²¹ per cm³. Phonon drag and polarons are left out, and whether the crystal can be so doped or so heated isn't calculated.", "The remaining notes are on the crystal's structure and ground state.", "The gap in r²SCAN is typically 20 to 30% too narrow, by our tests."], "caution": "Some of these results are doubtful; see the notes after them.", "structure": {"cell": {"a": 8.138}, "sites": [["Ba", "8c", 0.25, 0.25, 0.25], ["Mg", "4a", 0, 0, 0], ["Te", "4b", 0.5, 0.5, 0.5], ["O", "24e", 0.2617, 0, 0]], "relaxed_in": "r²SCAN", "starting_structure": "a calculated one from the Materials Cloud three-dimensional crystals database, as copied in the data set Massive Atomic Diversity"}, "values": {"net_doping_per_cm3": [1e+18, 1e+19, 1e+20, 1e+21], "seebeck_coefficient_microvolt_per_K": {"300 K": [-362, -176, -51, null], "600 K": [-452, -259, -97, null], "900 K": [-506, -310, -134, null]}, "seebeck_coefficient_with_scattering_by_density_of_states_microvolt_per_K": {"300 K": [-313, -136, -30, null], "600 K": [-403, -212, -62, null], "900 K": [-455, -260, -92, null]}, "conductivity_over_relaxation_time_1e18_per_ohm_m_s": {"300 K": [0.077, 0.76, 7.1, null], "600 K": [0.074, 0.74, 7.0, null], "900 K": [0.072, 0.71, 6.8, null]}, "fermi_level_above_the_conduction_band_bottom_eV": {"300 K": [-0.04, 0.03, 0.21, null], "600 K": [-0.14, -0.01, 0.19, null], "900 K": [-0.26, -0.08, 0.17, null]}, "conductivity_mass_in_electron_masses": {"300 K": [0.37, 0.37, 0.4, null], "600 K": [0.38, 0.38, 0.41, null], "900 K": [0.39, 0.4, 0.41, null]}, "seebeck_mass_in_electron_masses": {"300 K": [0.36, 0.36, 0.37, null], "600 K": [0.36, 0.36, 0.37, null], "900 K": [0.37, 0.37, 0.38, null]}, "highest_power_factor_over_relaxation_time_1e10_W_per_m_K2_s": {"300 K": 2.5, "600 K": 6.8, "900 K": 12}, "doping_at_that_power_factor_per_cm3": {"300 K": 2e+19, "600 K": 5e+19, "900 K": 1e+20}, "seebeck_coefficient_at_that_power_factor_microvolt_per_K": {"300 K": -131, "600 K": -135, "900 K": -134}, "gap_of_these_bands_eV": 3.94}, "ground_state": {"method": "r²SCAN", "program": "dft", "energy_above_hull_meV_per_atom": 0, "magnetic_order": "none"}, "notes_on_the_results": {"notes": ["The bands are r²SCAN's, corrected by a fit to HSE06's own levels at 52 k-points. Near the edges the fit misses a point that is left out of it by about 2 meV, on average.", "The bands have a gap of 3.94 eV, against a gap of 2.91 eV in r²SCAN with spin–orbit coupling.", "Within 0.3 eV of their bottom, the conduction bands have minima at Γ (one valley).", "A null Seebeck coefficient at one doping is where the Fermi level would lie over 0.5 eV beyond the gap, which wasn't calculated."], "on_the_method": {"known_error": "In our only tests with gaps over 1 eV in r²SCAN, on three oxides and TiCoSb, whose gaps reach 2.2 eV, it fell short of all 14 measured coefficients, typically by a third."}}, "run_times": {"this_property": ["r²SCAN+SOC single point with band energies, 3 runs (10 atoms, 4×4×4 k-mesh): from 9 s (bands at 10 k-points) to 17 s (bands at 20 k-points) on 4 vCPUs (AMD EPYC), summing to 39 s.", "r²SCAN+SOC single point with band energies (10 atoms, 4×4×4 k-mesh, bands at 64 k-points): 12 s on 16 vCPUs (AMD EPYC).", "Gaussian-process model of a hybrid's correction to the bands, 3 runs: 1 to 2 s each on 4 vCPUs (Intel Xeon), summing to 5 s.", "HSE06+SOC single point with band energies, 2 runs (10 atoms, 3×3×3 k-mesh, light settings): 55 s (bands at 20 k-points) and 63 s (bands at 28 k-points) on 16 vCPUs (AMD EPYC).", "BoltzTraP2, band interpolation and Boltzmann transport (10 atoms, 8 bands, 66 irreducible k-points): 6 s on 4 vCPUs (Intel Xeon).", "BoltzTraP2, band interpolation and search for valleys (10 atoms, 8 bands, 66 irreducible k-points): 3 s on 4 vCPUs (Intel Xeon).", "Together these used 38 vCPU-minutes."]}}